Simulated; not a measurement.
{"material": "amorphous SiO₂/largely crystalline HfO₂ with an oxide layer of 50% Dy and 50% Nd", "family": "dipole layers between amorphous silica and largely crystalline hafnia", "design": {"dopant": "Dy", "codopant": "Nd", "share": 50}, "added_cations_1e14_per_cm2": {"Dy": 3.63, "Nd": 3.63}, "method": "Learned potentials made this structure. NEP89 quenched the two films, and PET-MAD relaxed them, and then, with every mass set to 25 u, melted the middle of the stack at 5000 K, held it at 3200 K for 4.5 ps, cooled it to 1400 K in 9 ps and then to 100 K, and relaxed it. r²SCAN in our DFT code at 500 eV (PAW, Γ point, dipole correction) then relaxed it for up to 12 steps, towards 0.12 eV/Å. Atoms tagged 0 stayed where the potentials put them, and those tagged 2 moved as one body. The undoped stacks' and crystalline oxides' values were calculated beforehand in our DFT code, with the same PAW files. A threshold shift is the vacuum step of a blank, which is the same stack with a layer of HfO₂, less this stack's. The learned potential is poor for open 4f shells, so it melted Y in place of Dy, and only the DFT relaxation tells the two apart. There Dy is trivalent, with its 4f electrons held in the core, so their levels are left out of the gap. The learned potential is poor for open 4f shells, so it melted La in place of Nd, and only the DFT relaxation tells the two apart. There Nd is trivalent, with its 4f electrons held in the core, so their levels are left out of the gap.", "check_against_measurements": "This method missed its check: for six elements, differences between mean shifts were 0.32 V off, where 0.25 was allowed and predicting no change gives 0.44. That supports a large change's direction, and not its size. The other quantities are unchecked. Measured with Dy alone, in other stacks: about −0.25 V from a 1 nm cap, of which an unknown share reached the interface (Van Elshocht et al., Journal of Vacuum Science and Technology B 27, 209, 2009). No measured shift was compared for Nd.", "limits": "There is no silicon channel, gate metal or fixed charge, and the layer was put at the interface by hand. The potentials have no explicit long-range electrostatics. PET-MAD's energies favour large dipoles more than r²SCAN's do, so it probably exaggerates differences between layers. The slab's free faces can set its gap. The melt's height is fixed by an assumed volume for each oxide, which the added thickness mostly repeats.", "note": "This is one small glass. Its step scatters from glass to glass by 0.6 to 1.2 V, depending on the layer, so only the mean of many is a prediction. A state's shares are as our DFT code divides it among the atoms, and another division would give other shares.", "caution": "Some of these results are doubtful; see the notes after them.", "zero_of_the_shifts": "The blank only adds HfO₂ to HfO₂, which should shift nothing, yet its vacuum step lies 0.26 ± 0.05 V from that of the stack with no layer, for an unknown cause. So the zero of these shifts is unsure by about that much, and those from the blank were mostly more negative than the measured ones.", "threshold_shift_of_all_cells_V": {"mean": -0.592, "standard_error": 0.069, "cells": 128, "mean_from_the_stack_with_no_layer": -0.327}, "r2SCAN": {"vacuum_step_hafnia_less_silica_eV": -0.626, "slab_gap_eV": 4.318, "highest_filled_state_shares": {"Si": 0.0, "O": 0.96, "Hf": 0.04, "Nd": 0.0, "Dy": 0.0}, "lowest_empty_state_shares": {"Si": 0.01, "O": 0.44, "Hf": 0.5, "Nd": 0.03, "Dy": 0.01}, "threshold_shift_V": -1.206, "largest_force_left_eV_per_angstrom": 0.113, "dopants": {"Dy": {"effective_coordination_number": 5.29, "oxygen_bond_angstrom": 2.254, "share_of_its_oxygens_on_Si": 0.53, "share_of_its_oxygens_on_Hf": 0.58}, "Nd": {"effective_coordination_number": 5.86, "oxygen_bond_angstrom": 2.415, "share_of_its_oxygens_on_Si": 0.47, "share_of_its_oxygens_on_Hf": 0.53}}, "Si_O_Si_bridges": 40, "oxygens_on_one_Si": 16, "O_O_bonds": 0}, "structure_from_the_learned_potentials": {"cell_angstrom": [10.5, 10.5, 30.0], "elements": "Si O O O O Si O Si O O O O O O O O Si O O O O Si Si O Si Si Si Si O O O O O O O O O Si O O O Si Si O O O Si O Si Si Si Si O O Si O O O O O O O Si Si O O Si Si O Si O O Hf O O O Hf O O Hf O Hf Hf Hf O O O Hf Hf Hf O O O O O O O O O O O Hf O Hf Hf O O O Hf Hf O Hf O Hf O O O O O Hf Hf O O O O O Hf O O O O Hf Hf O Hf O O O O O O O Hf Hf Nd O O Dy O O O Dy O O O O O Nd Dy Nd O O Nd Dy", "tags": "11111001100110100000000001110111011111111100100110011011011010110000000121211111112121121212121212212222112111111121222221222111221221112222122211111111111111111111", "positions_angstrom": [[1.381, 9.654, 11.727], [6.054, 3.243, 11.014], [7.937, 9.358, 13.06], [1.562, 8.059, 11.614], [4.133, 0.002, 10.735], [8.188, 0.898, 7.11], [1.486, 5.811, 5.461], [3.983, 0.39, 12.309], [10.394, 6.092, 12.343], [5.612, 6.841, 7.457], [10.018, 4.666, 8.72], [6.731, 5.453, 9.638], [0.94, 6.702, 14.695], [2.063, 1.444, 8.081], [8.847, 9.049, 10.582], [3.98, 1.221, 6.132], [5.26, 0.381, 6.703], [0.76, 6.857, 7.776], [5.217, 0.581, 8.304], [10.128, 4.132, 6.214], [8.543, 2.496, 7.436], [6.962, 6.324, 8.256], [1.515, 7.2, 6.37], [6.756, 0.891, 6.298], [4.861, 9.972, 9.412], [1.27, 6.455, 11.562], [9.484, 2.21, 10.87], [5.332, 3.084, 12.454], [9.312, 0.175, 6.136], [4.324, 7.007, 13.584], [8.5, 3.426, 10.442], [6.072, 8.07, 15.536], [3.102, 7.544, 6.584], [8.516, 0.994, 11.544], [4.982, 10.195, 13.355], [2.449, 10.411, 12.706], [6.277, 9.391, 10.025], [3.654, 5.559, 13.288], [1.506, 10.336, 10.281], [10.27, 1.614, 9.549], [7.45, 5.227, 12.176], [6.179, 9.109, 16.77], [1.259, 4.335, 6.174], [4.125, 8.691, 8.719], [1.379, 5.886, 10.07], [7.865, 5.227, 7.39], [2.407, 1.551, 6.451], [10.461, 9.995, 12.48], [10.328, 5.783, 13.965], [0.943, 5.465, 8.597], [9.067, 4.085, 7.469], [7.745, 9.152, 9.386], [6.355, 2.592, 13.62], [0.387, 9.993, 8.0], [8.911, 9.952, 11.919], [8.792, 1.509, 14.773], [1.448, 0.438, 5.755], [4.093, 2.015, 12.393], [3.961, 6.295, 16.701], [7.754, 7.709, 8.689], [0.06, 2.549, 11.994], [8.077, 10.421, 8.455], [7.22, 4.388, 10.812], [4.35, 4.946, 15.854], [0.643, 8.482, 5.817], [5.111, 9.277, 6.378], [0.287, 9.986, 6.377], [4.492, 8.036, 7.262], [2.027, 2.975, 5.717], [0.948, 0.635, 9.001], [1.867, 4.512, 7.677], [4.774, 4.586, 12.687], [8.534, 9.757, 23.001], [3.992, 3.598, 16.701], [4.653, 9.75, 24.487], [2.494, 2.758, 20.905], [1.936, 0.907, 20.401], [7.605, 2.752, 20.902], [5.558, 1.087, 19.182], [1.552, 0.205, 17.191], [7.237, 10.232, 16.263], [7.201, 7.978, 20.248], [0.699, 0.996, 24.098], [4.526, 9.712, 19.135], [7.419, 1.008, 22.717], [8.305, 6.229, 20.908], [0.705, 9.754, 20.824], [5.951, 1.003, 24.111], [9.528, 5.887, 19.123], [3.291, 6.241, 23.007], [6.757, 2.39, 16.771], [1.844, 9.743, 24.525], [5.882, 6.464, 20.254], [4.653, 6.245, 24.488], [2.527, 4.613, 18.809], [1.846, 6.241, 24.525], [1.891, 9.196, 15.935], [7.098, 6.257, 24.539], [1.848, 2.742, 24.524], [0.568, 1.058, 18.945], [4.703, 4.501, 22.523], [0.701, 7.994, 24.102], [4.699, 0.998, 22.526], [0.7, 4.494, 24.101], [5.203, 2.581, 17.913], [8.282, 0.742, 18.89], [4.656, 2.753, 24.48], [9.416, 3.05, 16.846], [8.592, 1.293, 16.947], [1.862, 8.062, 20.323], [2.987, 6.231, 20.888], [7.079, 0.842, 20.506], [7.847, 4.885, 18.756], [1.595, 4.631, 20.533], [9.946, 1.008, 22.514], [0.573, 6.518, 20.334], [9.951, 8.002, 22.518], [4.704, 7.993, 22.529], [9.904, 9.757, 24.472], [5.95, 4.503, 24.113], [8.536, 6.257, 23.006], [3.426, 8.042, 18.972], [7.421, 8.005, 22.721], [7.099, 2.754, 24.533], [7.096, 9.754, 24.53], [8.413, 9.737, 20.883], [6.913, 4.647, 20.433], [8.83, 7.985, 18.931], [2.172, 0.993, 22.71], [9.905, 6.251, 24.48], [3.056, 0.677, 18.589], [8.534, 2.758, 23.002], [3.289, 9.744, 23.008], [5.935, 9.558, 20.621], [9.844, 9.821, 19.304], [10.328, 5.973, 17.305], [9.948, 4.505, 22.517], [2.177, 7.992, 22.717], [7.421, 4.51, 22.722], [2.173, 4.493, 22.711], [3.217, 9.826, 20.819], [9.907, 2.753, 24.474], [5.952, 8.001, 24.116], [3.289, 2.745, 23.003], [7.898, 3.97, 15.17], [1.438, 1.728, 15.954], [9.982, 10.271, 17.039], [3.722, 8.143, 15.432], [10.402, 4.192, 14.411], [5.87, 5.077, 15.327], [4.651, 9.734, 16.902], [4.189, 5.987, 18.958], [0.935, 8.743, 18.522], [6.29, 8.561, 18.315], [0.031, 4.141, 19.407], [5.372, 3.984, 19.227], [3.197, 4.866, 14.687], [1.047, 3.954, 17.103], [0.282, 2.022, 14.013], [6.806, 7.03, 13.427], [8.84, 6.284, 14.534], [2.428, 5.636, 12.298], [10.308, 7.942, 16.246], [6.888, 0.504, 14.128]]}, "structure_after_r2SCAN": {"cell_angstrom": [10.5, 10.5, 30.0], "elements": "Si O O O O Si O Si O O O O O O O O Si O O O O Si Si O Si Si Si Si O O O O O O O O O Si O O O Si Si O O O Si O Si Si Si Si O O Si O O O O O O O Si Si O O Si Si O Si O O Hf O O O Hf O O Hf O Hf Hf Hf O O O Hf Hf Hf O O O O O O O O O O O Hf O Hf Hf O O O Hf Hf O Hf O Hf O O O O O Hf Hf O O O O O Hf O O O O Hf Hf O Hf O O O O O O O Hf Hf Nd O O Dy O O O Dy O O O O O Nd Dy Nd O O Nd Dy", "tags": "11111001100110100000000001110111011111111100100110011011011010110000000121211111112121121212121212212222112111111121222221222111221221112222122211111111111111111111", "positions_angstrom": [[1.492, 9.676, 11.666], [5.965, 3.357, 11.0], [8.017, 9.442, 12.982], [1.751, 8.136, 11.33], [4.212, 0.082, 10.731], [8.188, 0.898, 7.11], [1.486, 5.811, 5.461], [4.024, 0.484, 12.288], [10.294, 6.501, 12.101], [5.612, 6.841, 7.457], [10.018, 4.666, 8.72], [6.766, 5.493, 9.664], [0.787, 7.481, 14.318], [2.063, 1.444, 8.081], [8.884, 9.078, 10.521], [3.98, 1.221, 6.132], [5.26, 0.381, 6.703], [0.76, 6.857, 7.776], [5.217, 0.581, 8.304], [10.128, 4.132, 6.214], [8.543, 2.496, 7.436], [6.962, 6.324, 8.256], [1.515, 7.2, 6.37], [6.756, 0.891, 6.298], [4.861, 9.972, 9.412], [1.266, 6.601, 11.445], [9.529, 2.261, 10.903], [5.208, 3.236, 12.43], [9.312, 0.175, 6.136], [4.396, 7.317, 13.273], [8.474, 3.433, 10.481], [6.367, 8.664, 15.199], [3.102, 7.544, 6.584], [8.575, 1.028, 11.574], [5.065, 10.367, 13.358], [2.582, 10.313, 12.698], [6.279, 9.373, 10.017], [3.633, 5.881, 13.207], [1.623, 10.458, 10.271], [10.267, 1.613, 9.568], [7.442, 5.206, 12.249], [6.545, 9.599, 16.507], [1.259, 4.335, 6.174], [4.125, 8.691, 8.719], [1.45, 5.84, 10.046], [7.865, 5.227, 7.39], [2.407, 1.551, 6.451], [10.556, 9.934, 12.367], [10.263, 6.381, 13.764], [0.943, 5.465, 8.597], [9.067, 4.085, 7.469], [7.748, 9.152, 9.372], [6.273, 2.785, 13.574], [0.387, 9.993, 8.0], [9.023, 9.974, 11.852], [8.859, 2.017, 14.503], [1.448, 0.438, 5.755], [4.02, 2.105, 12.366], [4.398, 7.062, 16.45], [7.754, 7.709, 8.689], [0.105, 2.65, 12.0], [8.077, 10.421, 8.455], [7.21, 4.42, 10.85], [4.621, 5.647, 15.688], [0.643, 8.482, 5.817], [5.111, 9.277, 6.378], [0.287, 9.986, 6.377], [4.492, 8.036, 7.262], [2.027, 2.975, 5.717], [0.948, 0.635, 9.001], [1.867, 4.512, 7.677], [4.564, 4.692, 12.659], [9.142, 10.442, 22.738], [4.402, 4.33, 16.598], [5.261, 10.435, 24.224], [3.034, 3.445, 20.644], [2.477, 1.599, 20.152], [8.156, 3.417, 20.664], [6.041, 1.752, 19.055], [2.037, 0.894, 16.95], [7.67, 10.687, 16.059], [7.726, 8.613, 19.964], [1.307, 1.68, 23.835], [5.04, 10.365, 18.881], [8.027, 1.693, 22.455], [8.85, 6.906, 20.649], [1.239, 10.452, 20.57], [6.559, 1.688, 23.849], [10.036, 6.527, 18.87], [3.899, 6.926, 22.744], [7.084, 3.028, 16.644], [2.452, 10.428, 24.262], [6.408, 7.113, 20.015], [5.261, 6.929, 24.226], [3.001, 5.325, 18.566], [2.454, 6.925, 24.263], [2.296, 9.831, 15.724], [7.707, 6.941, 24.276], [2.456, 3.426, 24.262], [1.104, 1.742, 18.696], [5.311, 5.185, 22.261], [1.31, 8.678, 23.84], [5.308, 1.683, 22.263], [1.308, 5.178, 23.838], [5.507, 3.2, 17.798], [8.766, 1.414, 18.661], [5.264, 3.437, 24.218], [9.943, 3.459, 16.343], [8.874, 1.882, 16.691], [2.358, 8.738, 20.089], [3.517, 6.909, 20.64], [7.597, 1.51, 20.29], [8.357, 5.519, 18.526], [2.115, 5.324, 20.296], [10.554, 1.692, 22.251], [1.091, 7.188, 20.059], [10.559, 8.686, 22.256], [5.312, 8.677, 22.266], [10.512, 10.441, 24.209], [6.558, 5.188, 23.851], [9.145, 6.941, 22.744], [3.899, 8.726, 18.769], [8.03, 8.689, 22.458], [7.707, 3.439, 24.271], [7.704, 10.439, 24.268], [8.958, 10.404, 20.634], [7.419, 5.297, 20.196], [9.344, 8.66, 18.618], [2.781, 1.678, 22.447], [10.513, 6.936, 24.217], [3.615, 1.444, 18.295], [9.143, 3.442, 22.74], [3.897, 10.429, 22.745], [6.487, 10.178, 20.317], [10.351, 10.529, 19.063], [10.887, 6.598, 17.075], [10.556, 5.19, 22.255], [2.785, 8.676, 22.454], [8.029, 5.195, 22.46], [2.781, 5.177, 22.449], [3.77, 10.544, 20.556], [10.515, 3.438, 24.211], [6.56, 8.685, 23.853], [3.897, 3.429, 22.74], [7.93, 4.325, 14.671], [1.968, 2.412, 15.739], [10.439, 10.987, 16.772], [4.08, 8.886, 14.975], [10.528, 4.824, 14.173], [6.046, 5.656, 14.924], [5.082, 10.344, 16.65], [4.702, 6.684, 18.694], [1.427, 9.438, 18.277], [6.69, 9.036, 18.032], [0.532, 4.781, 19.166], [5.838, 4.627, 19.057], [3.263, 5.499, 14.749], [1.476, 4.568, 16.939], [0.414, 2.739, 14.122], [6.844, 7.315, 13.256], [8.741, 6.624, 14.328], [2.285, 5.808, 12.383], [10.804, 8.65, 16.178], [7.128, 0.753, 13.925]]}, "notes_on_the_results": {"known_limit": "Where our DFT code holds a lanthanide's 4f shell in the core, it uses pslibrary's PAW files with an added f projector. That projector was set by agreement with VASP, so a repeat in VASP isn't wholly independent. "}, "run_times": ["melt and quench of 2 cells with the learned potential PET-MAD, 64 runs (164 atoms): 3,372 to 6,911 s each on 4 vCPUs (AMD EPYC).", "r²SCAN relaxation in our DFT code, 128 runs (164 atoms): 130 to 1,704 s each on 16 vCPUs (AMD EPYC, Intel Xeon).", "HSE06 single point in our DFT code, 4 runs (164 atoms): 450 to 790 s each on 16 vCPUs (AMD EPYC)."]}